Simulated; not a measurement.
{"formula": "NaLiHSiB3O8", "space_group": "P2_1/c", "property": "the elastic constants, and the bulk, shear and Young's moduli", "method": {"name": "small strains, starting from the crystal as relaxed in PBEsol", "program": "our DFT code", "run_in": "PBEsol", "as_run": ["Our DFT code strained the relaxed crystal, in PBEsol."], "in_general": "The cell is strained slightly along each independent direction, its atoms are relaxed, and the elastic constants are read from the stresses, in the ground state's own method and magnetic order. The moduli are Hill's means for a dense polycrystal at 0 K. They say how a perfect crystal gives at first, and nothing of when it yields or breaks. Our DFT code, VASP or ABINIT gives the forces and stresses, and our own scripts fit the constants to them. Outside our DFT code they also relax the atoms, and they correct VASP's stress for its cutoff."}, "notes": ["Our DFT code strained the relaxed crystal, in PBEsol."], "structure": {"cell": {"a": 6.759, "b": 13.871, "c": 7.704, "beta": 124.45}, "sites": [["Na", "4e", 0.0247, 0.0087, 0.2414], ["Li", "4e", 0.4565, 0.198, 0.1254], ["H", "4e", 0.2939, 0.6143, 0.0494], ["Si", "4e", 0.0502, 0.7465, 0.7139], ["B", "4e", 0.2266, 0.1525, 0.6773], ["B", "4e", 0.325, 0.6498, 0.5876], ["B", "4e", 0.4561, 0.0057, 0.7107], ["O", "4e", 0.0196, 0.1531, 0.6982], ["O", "4e", 0.1306, 0.6583, 0.3639], ["O", "4e", 0.1817, 0.2244, 0.5175], ["O", "4e", 0.2412, 0.0536, 0.6097], ["O", "4e", 0.2818, 0.7141, 0.715], ["O", "4e", 0.3244, 0.5462, 0.6467], ["O", "4e", 0.4465, 0.1737, 0.8772], ["O", "4e", 0.4551, 0.5914, 0.1643]], "relaxed_in": "PBEsol", "starting_structure": "a measured one from the Crystallography Open Database"}, "values": {"bulk_modulus_in_GPa": 55, "shear_modulus_in_GPa": 36, "Young's_modulus_in_GPa": 88}, "notes_on_the_results": {"notes": ["Elastic constants in GPa (atoms relaxed under strains of about 1%, x along a and y in the plane of a and b): C₁₁ = 114, C₁₂ = 26.0, C₁₃ = 10.9, C₂₂ = 105, C₂₃ = 41.4, C₃₃ = 124, C₄₄ = 34.1, C₅₅ = 41.2, C₆₆ = 29.3, C₁₅ = 5.1, C₂₅ = 2.7, C₃₅ = 15.4, C₄₆ = 13.5.", "A polycrystal, by Hill's mean: bulk modulus 54.6 GPa, shear modulus 35.7 GPa, Young's modulus 87.9 GPa, Poisson's ratio 0.23."]}, "run_times": {"this_calculation": ["Our DFT code, PBEsol relaxation in a fixed cell for the elastic constants, 9 runs (60 atoms, 40 k-points): from 22 s (3 steps) to 1.8 min (7 steps) on 16 vCPUs, summing to 7.3 min."]}}